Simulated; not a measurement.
{"formula": "LiMgBeH5", "space_group": "C2/c", "property": "effective masses", "method": {"name": "r²SCAN without spin–orbit coupling or phonons, as the bare bands' conductivity masses, averaged over each edge's carriers at 300 K", "program": "The DFT code and BoltzTraP2 26.3.1", "known_error": "In our tests against HSE06 with spin–orbit coupling, r²SCAN's mean masses were 8% off for the electrons of 12 semiconductors and 13% off for the holes of nine, which were mostly too light."}, "notes": ["A carrier's mass is the harmonic mean over directions.", "The distance to the next band is the least at one k-point, among the states within 0.1 eV of the edge.", "Coordinates of k are in the reciprocal axes of the conventional cell.", "The remaining notes are on the crystal's structure and ground state.", "The gap in r²SCAN is typically 20 to 30% too narrow, by our tests."], "values": {"electron_mass_mₑ": 0.51, "electron_masses_by_direction_mₑ": {"at 8° from [10−1]": 0.38, "along b": 0.43, "at 6° from [101]": 0.99}, "electron_density_of_states_mass_mₑ": 0.54, "effective_density_of_conduction_states_at_300_K_per_cm3": 1e+19, "conduction_bottom_at": "Γ", "distance_to_the_next_conduction_band_eV": 0.94, "hole_mass_mₑ": 1.2, "hole_masses_by_direction_mₑ": {"at 14° from a": 0.73, "at 14° from the normal to the ab plane": 1.8, "along b": 1.8}, "hole_density_of_states_mass_mₑ": 2.0, "effective_density_of_valence_states_at_300_K_per_cm3": 7.2e+19, "valence_top_at": "near k = (0.52, 0, −0.27)", "distance_to_the_next_valence_band_eV": 0.58}, "structure": {"cell": {"a": 6.361, "b": 7.64, "c": 6.585, "beta": 114.79}, "sites": [["Li", "4e", 0, 0.3359, 0.25], ["Mg", "4a", 0, 0, 0], ["Be", "4e", 0, 0.6661, 0.25], ["H", "4e", 0, 0.1014, 0.25], ["H", "8f", 0.102, 0.2303, 0.6318], ["H", "8f", 0.1683, 0.4524, 0.9032]], "relaxed_in": "r²SCAN", "starting_structure": "a calculated one from the Alexandria database"}, "ground_state": {"method": "r²SCAN", "program": "dft", "energy_above_hull_meV_per_atom": 16, "magnetic_order": "none"}, "run_times": {"this_property": ["r²SCAN single point with band energies, 5 runs (16 atoms, 84 k-points): from 6 s (bands at 261 k-points) to 13 s (bands at 320 k-points) on 16 vCPUs (Intel Xeon), summing to 48 s.", "r²SCAN single point with band energies (16 atoms, 84 k-points, bands at 1 k-point): 8 s on 4 vCPUs (Intel Xeon).", "BoltzTraP2, band interpolation and Boltzmann transport (16 atoms, 3 bands, 626 irreducible k-points): 7 s on 4 vCPUs (Intel Xeon).", "Together these used 14 vCPU-minutes."]}}